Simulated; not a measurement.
{"formula": "La2YScSe6", "space_group": "P2_1/c", "property": "Bader charges", "method": {"name": "r²SCAN+rVV10, with Bader's analysis of the density", "program": "our DFT code", "known_error": "In our tests on over 100 crystals, our DFT code's and VASP's mean charges of an element differed by 0.01 e in the median, and by about 0.3 e at most, in perchlorates, where our DFT code's match a calculation with all the electrons."}, "notes": ["A Bader charge is not an oxidation state: in a salt it's usually smaller, and in an alloy it also counts how the atoms share the space.", "Our own script averages the atoms' charges, and gives any maximum of the density on a bond between two like atoms of a non-metal or metalloid to those atoms.", "The remaining notes are on the crystal's structure and ground state.", "The gap in r²SCAN+rVV10 is typically 20 to 30% too narrow, by our tests."], "structure": {"cell": {"a": 6.877, "b": 7.649, "c": 12.235, "beta": 123.53}, "sites": [["La", "4e", 0.2924, 0.1023, 0.752], ["Y", "2a", 0, 0, 0], ["Sc", "2d", 0.5, 0, 0.5], ["Se", "4e", 0.1214, 0.041, 0.2575], ["Se", "4e", 0.2432, 0.6792, 0.0643], ["Se", "4e", 0.3993, 0.1901, 0.0654]], "relaxed_in": "r²SCAN+rVV10", "starting_structure": "a calculated one from the Alexandria database"}, "values": {"mean_charges_e": {"La": 1.88, "Y": 1.94, "Sc": 1.81, "Se": -1.25}, "mean_basin_volumes_Å3": {"La": 22.1, "Y": 14.7, "Sc": 10.6, "Se": 33.2}}, "ground_state": {"method": "r²SCAN+rVV10", "program": "our DFT code", "energy_above_hull_meV_per_atom": 15, "magnetic_order": "none"}, "run_times": {"this_property": ["Our DFT code, r²SCAN+rVV10 single point with Bader charges (20 atoms, 72 k-points): 26 s on 16 vCPUs (AMD EPYC)."]}}